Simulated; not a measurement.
{"formula": "SiC", "space_group": "F-43m", "property": "point defect", "of": {"defect": "Ca on Si's site"}, "method": {"name": "r²SCAN supercell at one k-point, searched from several starting structures in PBEsol, corrected for its size, and set against HSE06's band edges, with the energies of the states that are stable or nearly so from a larger supercell of 144 atoms", "program": "VASP 6.6.1, with our DFT code for the band edges and the permittivity, and pydefect 0.10.1 for the correction", "known_error": "This sort of defect wasn't checked systematically, but donors' levels deeper than 0.1 eV were 0.4 eV from measured ones on average, and anion vacancies' 0.6 eV; formation energies were 0.5 eV off for Schottky and Frenkel pairs, nearly all in halides, and a like calculation of neutral oxygen vacancies was 0.8 eV off; those tests had no larger supercell."}, "notes": ["The remaining notes are on the crystal's structure and ground state.", "The gap in r²SCAN is typically 20 to 30% too narrow, by our tests."], "caution": "Some of these results are doubtful; see the notes after them.", "values": {"host_band_gap_eV": 2.23, "stable_charges": [1, 0, -1, -2], "transition_levels": [{"charges": "+1/0", "above_valence_band_eV": 0.95, "below_conduction_band_eV": 1.28}, {"charges": "0/-1", "above_valence_band_eV": 1.45, "below_conduction_band_eV": 0.78}, {"charges": "-1/-2", "above_valence_band_eV": 1.96, "below_conduction_band_eV": 0.27}], "formation_energy_with_fermi_level_at_valence_band_top_eV": {"+2": 5.45, "+1": 5.29, "0": 6.25, "-1": 7.69, "-2": 9.65}, "formation_energy_with_fermi_level_in_mid_gap_eV": 6.25, "growth_for_these_energies": {"favours_the_defect": "most", "chemical_potentials_from_elements_at_0_K_eV": {"Ca": -0.65, "Si": -0.57}, "in_equilibrium_with": ["solid Ca₂C₃ from our own calculations", "solid CaSi from the Materials Project"]}, "unpaired_electrons": {"+1": 3, "0": 2, "-1": 1, "-2": 0}, "capture_of_a_carrier": {"charge_before": 1, "captures": "electron", "zero_phonon_line_eV": 1.28, "relaxation_energy_eV": 0.41, "mean_phonon_energy_meV": 51, "huang_rhys_factor": 8.1, "classical_barrier_to_nonradiative_capture_eV": 0.45, "emission_peak_if_radiative_eV": 0.86, "emission_width_at_300_K_eV": 0.39}}, "structure": {"cell": {"a": 4.356}, "sites": [["Si", "4a", 0, 0, 0], ["C", "4c", 0.25, 0.25, 0.25]], "relaxed_in": "r²SCAN", "starting_structure": "a measured one from the Crystallography Open Database"}, "ground_state": {"method": "r²SCAN", "program": "our DFT code", "energy_above_hull_meV_per_atom": 0, "magnetic_order": "none"}, "notes_on_the_results": {"notes": ["Charges from +2 to −2 were calculated, in a supercell of 72 atoms whose images lie 9.7 Å apart. There, at one mean-value k-point, away from Γ, VASP relaxed 17 defect structures with PBEsol, and then, with r²SCAN, the best at each charge that the defect held. A relaxation stops, often at its first step in the second functional, once it is predicted to gain under 4 meV more in the first or 8 meV in the second, and that gain is counted. One that runs out of steps may have up to 50 meV left. The size correction (after Kumagai and Oba) uses a static permittivity of 9.8.", "Aligned by the mean electrostatic potential, HSE06's valence-band top lies 0.50 eV below r²SCAN's, and its conduction-band bottom 0.01 eV above r²SCAN's, whose gap is 1.72 eV with the supercell's settings. Unless it is said below, a deep level stays put while those edges move, so its depth changes by that edge's shift.", "With r²SCAN, VASP also relaxed the states that are stable or nearly so in a larger supercell, of 144 atoms whose images lie 12.7 Å apart, and corrected them likewise. That changed their energies by −0.08 eV at +2, −0.02 eV at +1, +0.04 eV at 0, +0.02 eV at −1 and −0.05 eV at −2. The results include those changes, while the structures, the relaxation that follows a capture and any other state's energy are the first cell's. Counting from the valence-band top, the first cell alone gave (+1/0) at 0.89 eV; (0/−1) at 1.47 eV; (−1/−2) at 2.03 eV.", "At a charge of −2, it has 4 C at 2.23 Å, where Si had 4 C at 1.89 Å. At a charge of −1, with one unpaired electron and 56% of the atoms' spin on one C, it has 4 C at 2.23 Å, where Si had 4 C at 1.89 Å. At a charge of 0, with two unpaired electrons and 65% of the atoms' spin on two C and one Ca, it has 4 C at 2.24 Å, where Si had 4 C at 1.89 Å. At a charge of +1, with three unpaired electrons and 70% of the atoms' spin on four C and one Ca, it has 4 C at 2.26 Å, where Si had 4 C at 1.89 Å.", "At a charge of +1 the defect can capture an electron from the conduction-band bottom, which frees 1.28 eV. The atoms then move, by 1.5 amu^½ Å in mass-weighted distance, and give 0.41 eV to phonons, so the emission peaks at 0.86 eV. Of that relaxation, 0.11 eV is the correction for the cell's size, mostly for the ions' polarisation beyond it. The motion and its forces are only those within the cell. By the forces that set off that motion, the phonons' mean energy is 51 meV, and so the Huang–Rhys factor is 8.1. That makes the band 0.34 eV wide at half its height in the cold, and 0.39 eV at 300 K. The two states' parabolas cross 0.45 eV up, which is the classical barrier to capture without light. Any error in HSE06's gap passes into these energies. Stiff modes rule the phonons' mean energy, so the Huang–Rhys factor is a lower bound. In our tests in GaN, this method's emission peaks were 0.15 to 0.9 eV too low.", "That near the conduction-band bottom, and at so high a charge, (−1/−2) may not lie in the gap at all, given the error of the correction for the cell's size.", "The supercell's shape and volume were held, and the strain around this Ca reaches its images, so the formation energies may be too high or too low.", "At a charge of +2, where it isn't stable, the last carriers may be the band's own, which only so small a cell holds near the defect. Each charge's spin was chosen at a k-point that splits degenerate levels, and in PBEsol unless another came close there, so a higher one may be the true one. Only the nearest neighbours are listed, so longer bonds may be left out.", "The functionals r²SCAN, HSE06 and DD-RSH-CAM agree that this defect can turn positive (a donor level) or negative (an acceptor level), but not on its charges: in r²SCAN and HSE06 it is stable at a charge of +1, 0, −1 and −2; in DD-RSH-CAM at +2, +1, 0, −1 and −2. A level counts here however deep it is, and needn't dope the crystal. In HSE06 a state at a disputed charge isn't counted, so that difference may not be real. Further charges may be stable in HSE06. Of the levels that can be compared, (+1/0) differs most: r²SCAN, HSE06 and DD-RSH-CAM put it 43%, 35% and 40% of the way up their gaps, and differ by 8% of the gap. These results aren't independent: each hybrid starts from r²SCAN's structures and spins and tries no other charge, and r²SCAN takes HSE06's band edges.", "Across a series of dopants on Si's site in this crystal, r²SCAN, HSE06 and DD-RSH-CAM mostly agree on the trend of the levels that all three give as values. Among 16 dopants, 63 pairs of those levels have the same charges and lie at least 5% of the gap apart in some functional, and all three put 58 of these pairs in the same order. That leaves out any level that one of them doesn't settle, on which they may agree less. On whether a dopant can turn positive, negative, both or neither anywhere in the gap, they agree for 14 of the 20 whose stable charges all three give."]}, "run_times": {"this_property": ["Our DFT code, r²SCAN single point (2 atoms, 432 k-points): 3 s on 4 vCPUs (AMD EPYC).", "Our DFT code, HSE06 single point with band energies (2 atoms, 432 k-points, bands at 1 k-point): 4 s on 16 vCPUs (AMD EPYC).", "Our DFT code, r²SCAN single point with band energies (2 atoms, 10×10×10 k-mesh, bands at 4 k-points): 3 s on 4 vCPUs (AMD EPYC).", "Our DFT code, r²SCAN DFPT Γ-point phonons, permittivity and Born charges with their ground state (2 atoms, 432 k-points, further k-points of its own for the field's response): 5 s on 4 vCPUs (AMD EPYC).", "pydefect, finite-size charge corrections, 22 runs: 2 to 3 s each on 4 vCPUs (Intel Xeon), summing to 46 s.", "Its runs, timed or not, include those on the perfect crystal, and any on an element, but not those behind its hull of competing phases."]}}